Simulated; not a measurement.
{"formula": "Tc", "space_group": "P6_3/mmc", "property": "stiffness", "units": {"bulk modulus": "GPa", "isotropic shear modulus": "GPa", "isotropic Young's modulus": "GPa", "elastic constant C₁₁": "GPa", "elastic constant C₁₂": "GPa", "elastic constant C₁₃": "GPa", "elastic constant C₃₃": "GPa", "elastic constant C₄₄": "GPa", "elastic constant C₆₆": "GPa"}, "notes": ["The starting structure is a measured one from the Crystallography Open Database, with 2 atoms in the primitive cell.", "A method without structure_from relaxed the crystal itself. Its time sums all of its runs on this crystal, with any search of magnetic orders. A method with structure_from starts from that ground state, whose runs its time leaves out, and so does one with relaxed_again_from, which then relaxes the crystal by its own method. Runs on elements and free atoms, which many crystals share, are mostly left out too. Machines differ, so like runs' times can differ severalfold. K-points are counted before symmetry."], "notes_on_several_methods": [{"methods": ["B3LYP", "PBE0", "r²SCAN0", "r²SCANh"], "note": "With unscreened exchange a metal's shear constants may be further off."}, {"methods": ["B3LYP", "HSEsol", "PBE0", "r²SCAN0", "r²SCANh"], "note": "Those differ slightly, which adds to the error of any difference between the runs, and can by itself fail a check."}], "caution": "Some of these results are doubtful; see the notes after them.", "calculated": {"learned potentials": [{"method": "PET-OMat, Reuss's bound at 300 K, on a structure that the potential relaxed and DFT didn't", "program": "the learned potential PET-OMat", "relaxed_again_from": "r²SCAN", "calculation": "quasi-harmonic phonons in a learned potential", "values": {"bulk modulus": 270}, "details": {"bulk modulus": "and 281.1 at 0 K without vibrations"}, "vCPU_hours": 0.033, "longest_run": "The learned potential PET-OMat, relaxation, and quasi-harmonic phonons in supercells (2-atom unit cell): 24 s on 4 vCPUs (AMD EPYC)"}], "the local density approximation": [{"method": "LDA", "program": "our DFT code", "structure_from": "LDA", "calculation": "small strains", "values": {"bulk modulus": 343, "isotropic shear modulus": 157, "isotropic Young's modulus": 408, "isotropic Poisson's ratio": 0.302, "elastic constant C₁₁": 555, "elastic constant C₁₂": 260, "elastic constant C₁₃": 210, "elastic constant C₃₃": 621, "elastic constant C₄₄": 146, "elastic constant C₆₆": 148}, "vCPU_hours": 0.53, "longest_run": "Our DFT code, LDA relaxation in a fixed cell for the elastic constants (2 atoms, 17,100 k-points, 7 steps): 65 s on 16 vCPUs (Intel Xeon)"}], "GGAs": [{"method": "AM05", "program": "VASP 6.6.1", "structure_from": "AM05", "calculation": "small strains", "values": {"bulk modulus": 329, "isotropic shear modulus": 151, "isotropic Young's modulus": 394, "isotropic Poisson's ratio": 0.3, "elastic constant C₁₁": 536, "elastic constant C₁₂": 252, "elastic constant C₁₃": 196, "elastic constant C₃₃": 600, "elastic constant C₄₄": 140, "elastic constant C₆₆": 142}}, {"method": "BLYP", "program": "our DFT code", "structure_from": "BLYP", "calculation": "small strains", "values": {"bulk modulus": 264, "isotropic shear modulus": 119, "isotropic Young's modulus": 309, "isotropic Poisson's ratio": 0.305, "elastic constant C₁₁": 430, "elastic constant C₁₂": 191, "elastic constant C₁₃": 164, "elastic constant C₃₃": 476, "elastic constant C₄₄": 104, "elastic constant C₆₆": 120}, "vCPU_hours": 0.52, "longest_run": "Our DFT code, BLYP relaxation in a fixed cell for the elastic constants (2 atoms, 15,138 k-points, 10 steps): 67 s on 16 vCPUs (AMD EPYC)"}, {"method": "PBE", "program": "our DFT code", "structure_from": "PBE", "calculation": "small strains", "values": {"bulk modulus": 299, "isotropic shear modulus": 135, "isotropic Young's modulus": 352, "isotropic Poisson's ratio": 0.304, "elastic constant C₁₁": 486, "elastic constant C₁₂": 228, "elastic constant C₁₃": 179, "elastic constant C₃₃": 547, "elastic constant C₄₄": 122, "elastic constant C₆₆": 129}, "vCPU_hours": 0.49, "longest_run": "Our DFT code, PBE relaxation in a fixed cell for the elastic constants (2 atoms, 17,100 k-points, 7 steps): 64 s on 16 vCPUs (Intel Xeon)"}, {"method": "PBEsol", "program": "our DFT code", "structure_from": "PBEsol", "calculation": "small strains", "values": {"bulk modulus": 327, "isotropic shear modulus": 149, "isotropic Young's modulus": 388, "isotropic Poisson's ratio": 0.302, "elastic constant C₁₁": 531, "elastic constant C₁₂": 250, "elastic constant C₁₃": 197, "elastic constant C₃₃": 596, "elastic constant C₄₄": 137, "elastic constant C₆₆": 140}, "vCPU_hours": 0.36, "longest_run": "Our DFT code, PBEsol relaxation in a fixed cell for the elastic constants (2 atoms, 17,100 k-points, 8 steps): 42 s on 16 vCPUs (AMD EPYC)"}, {"method": "PBEsol, Reuss's bound at 300 K, on the crystal relaxed again in that", "program": "Our DFT code; the learned potential PET-OMAD; the learned potential PET-MAD; the learned potential PET-OMat", "relaxed_again_from": "r²SCAN", "calculation": "quasi-harmonic phonons", "notes": ["Learned potentials only chose its wavevectors and screened its stability."], "values": {"bulk modulus": 317}, "details": {"bulk modulus": "and 326.0 at 0 K without vibrations"}, "vCPU_hours": 0.57, "longest_run": "Our DFT code, PBEsol single point (12 atoms, 180 k-points): 49 s on 4 vCPUs (Intel Xeon)"}, {"method": "revPBE", "program": "our DFT code", "structure_from": "revPBE", "calculation": "small strains", "values": {"bulk modulus": 290, "isotropic shear modulus": 130, "isotropic Young's modulus": 339, "isotropic Poisson's ratio": 0.305, "elastic constant C₁₁": 470, "elastic constant C₁₂": 222, "elastic constant C₁₃": 173, "elastic constant C₃₃": 531, "elastic constant C₄₄": 116, "elastic constant C₆₆": 124}, "vCPU_hours": 0.63, "longest_run": "Our DFT code, revPBE relaxation in a fixed cell for the elastic constants (2 atoms, 15,979 k-points, 8 steps): 71 s on 16 vCPUs (AMD EPYC)"}, {"method": "RPBE", "program": "our DFT code", "structure_from": "RPBE", "calculation": "small strains", "values": {"bulk modulus": 286, "isotropic shear modulus": 128, "isotropic Young's modulus": 334, "isotropic Poisson's ratio": 0.305, "elastic constant C₁₁": 464, "elastic constant C₁₂": 219, "elastic constant C₁₃": 170, "elastic constant C₃₃": 524, "elastic constant C₄₄": 114, "elastic constant C₆₆": 122}, "vCPU_hours": 0.63, "longest_run": "Our DFT code, RPBE relaxation in a fixed cell for the elastic constants (2 atoms, 15,979 k-points, 8 steps): 84 s on 16 vCPUs (Intel Xeon)"}], "GGAs with dispersion forces": [{"method": "BEEF-vdW", "program": "VASP 6.6.1", "structure_from": "BEEF-vdW", "calculation": "small strains", "values": {"bulk modulus": 288, "isotropic shear modulus": 132, "isotropic Young's modulus": 343, "isotropic Poisson's ratio": 0.302, "elastic constant C₁₁": 470, "elastic constant C₁₂": 221, "elastic constant C₁₃": 169, "elastic constant C₃₃": 532, "elastic constant C₄₄": 119, "elastic constant C₆₆": 124}}, {"method": "optB86b-vdW", "program": "VASP 6.6.1", "structure_from": "optB86b-vdW", "calculation": "small strains", "values": {"bulk modulus": 313, "isotropic shear modulus": 144, "isotropic Young's modulus": 374, "isotropic Poisson's ratio": 0.301, "elastic constant C₁₁": 509, "elastic constant C₁₂": 238, "elastic constant C₁₃": 188, "elastic constant C₃₃": 571, "elastic constant C₄₄": 132, "elastic constant C₆₆": 136}}, {"method": "optB88-vdW", "program": "VASP 6.6.1", "structure_from": "optB88-vdW", "calculation": "small strains", "values": {"bulk modulus": 299, "isotropic shear modulus": 136, "isotropic Young's modulus": 354, "isotropic Poisson's ratio": 0.303, "elastic constant C₁₁": 484, "elastic constant C₁₂": 225, "elastic constant C₁₃": 182, "elastic constant C₃₃": 543, "elastic constant C₄₄": 125, "elastic constant C₆₆": 129}}, {"method": "PBE+D3", "program": "our DFT code", "structure_from": "PBE+D3", "calculation": "small strains", "values": {"bulk modulus": 319, "isotropic shear modulus": 149, "isotropic Young's modulus": 387, "isotropic Poisson's ratio": 0.298, "elastic constant C₁₁": 521, "elastic constant C₁₂": 242, "elastic constant C₁₃": 189, "elastic constant C₃₃": 586, "elastic constant C₄₄": 138, "elastic constant C₆₆": 140}, "vCPU_hours": 0.56, "longest_run": "Our DFT code, PBE+D3 relaxation in a fixed cell for the elastic constants (2 atoms, 17,100 k-points, 8 steps): 77 s on 16 vCPUs (AMD EPYC)"}, {"method": "rev-vdW-DF2", "program": "VASP 6.6.1", "structure_from": "rev-vdW-DF2", "calculation": "small strains", "values": {"bulk modulus": 311, "isotropic shear modulus": 143, "isotropic Young's modulus": 372, "isotropic Poisson's ratio": 0.301, "elastic constant C₁₁": 506, "elastic constant C₁₂": 236, "elastic constant C₁₃": 186, "elastic constant C₃₃": 567, "elastic constant C₄₄": 131, "elastic constant C₆₆": 135}}, {"method": "revPBE+D3", "program": "our DFT code", "structure_from": "revPBE+D3", "calculation": "small strains", "values": {"bulk modulus": 326, "isotropic shear modulus": 157, "isotropic Young's modulus": 405, "isotropic Poisson's ratio": 0.293, "elastic constant C₁₁": 538, "elastic constant C₁₂": 246, "elastic constant C₁₃": 191, "elastic constant C₃₃": 606, "elastic constant C₄₄": 146, "elastic constant C₆₆": 146}, "vCPU_hours": 0.46, "longest_run": "Our DFT code, revPBE+D3 relaxation in a fixed cell for the elastic constants (2 atoms, 17,100 k-points, 10 steps): 66 s on 16 vCPUs (AMD EPYC)"}, {"method": "rVV10", "program": "VASP 6.6.1", "structure_from": "rVV10", "calculation": "small strains", "values": {"bulk modulus": 287, "isotropic shear modulus": 130, "isotropic Young's modulus": 340, "isotropic Poisson's ratio": 0.303, "elastic constant C₁₁": 466, "elastic constant C₁₂": 222, "elastic constant C₁₃": 171, "elastic constant C₃₃": 525, "elastic constant C₄₄": 120, "elastic constant C₆₆": 122}}, {"method": "vdW-DF-cx", "program": "VASP 6.6.1", "structure_from": "vdW-DF-cx", "calculation": "small strains", "values": {"bulk modulus": 323, "isotropic shear modulus": 149, "isotropic Young's modulus": 387, "isotropic Poisson's ratio": 0.3, "elastic constant C₁₁": 526, "elastic constant C₁₂": 246, "elastic constant C₁₃": 194, "elastic constant C₃₃": 590, "elastic constant C₄₄": 138, "elastic constant C₆₆": 140}}, {"method": "vdW-DF2", "program": "VASP 6.6.1", "structure_from": "vdW-DF2", "calculation": "small strains", "values": {"bulk modulus": 248, "isotropic shear modulus": 115, "isotropic Young's modulus": 300, "isotropic Poisson's ratio": 0.299, "elastic constant C₁₁": 408, "elastic constant C₁₂": 181, "elastic constant C₁₃": 149, "elastic constant C₃₃": 456, "elastic constant C₄₄": 102, "elastic constant C₆₆": 114}}, {"method": "vdW-DF3-opt2", "program": "VASP 6.6.1", "structure_from": "vdW-DF3-opt2", "calculation": "small strains", "values": {"bulk modulus": 313, "isotropic shear modulus": 144, "isotropic Young's modulus": 375, "isotropic Poisson's ratio": 0.3, "elastic constant C₁₁": 509, "elastic constant C₁₂": 237, "elastic constant C₁₃": 188, "elastic constant C₃₃": 572, "elastic constant C₄₄": 133, "elastic constant C₆₆": 136}}], "meta-GGAs": [{"method": "MS2", "program": "VASP 6.6.1", "structure_from": "MS2", "calculation": "small strains", "values": {"bulk modulus": 326, "isotropic shear modulus": 136, "isotropic Young's modulus": 359, "isotropic Poisson's ratio": 0.317, "elastic constant C₁₁": 523, "elastic constant C₁₂": 260, "elastic constant C₁₃": 196, "elastic constant C₃₃": 586, "elastic constant C₄₄": 118, "elastic constant C₆₆": 131}}, {"method": "OFR2", "program": "VASP 6.6.1", "structure_from": "OFR2", "calculation": "small strains", "values": {"bulk modulus": 322, "isotropic shear modulus": 140, "isotropic Young's modulus": 367, "isotropic Poisson's ratio": 0.31, "elastic constant C₁₁": 518, "elastic constant C₁₂": 251, "elastic constant C₁₃": 195, "elastic constant C₃₃": 581, "elastic constant C₄₄": 126, "elastic constant C₆₆": 133}}, {"method": "revTPSS", "program": "VASP 6.6.1", "structure_from": "revTPSS", "calculation": "small strains", "values": {"bulk modulus": 327, "isotropic shear modulus": 150, "isotropic Young's modulus": 389, "isotropic Poisson's ratio": 0.301, "elastic constant C₁₁": 533, "elastic constant C₁₂": 254, "elastic constant C₁₃": 193, "elastic constant C₃₃": 597, "elastic constant C₄₄": 138, "elastic constant C₆₆": 139}}, {"method": "r²SCAN", "program": "our DFT code", "structure_from": "r²SCAN", "calculation": "small strains", "values": {"bulk modulus": 319, "isotropic shear modulus": 131, "isotropic Young's modulus": 346, "isotropic Poisson's ratio": 0.319, "elastic constant C₁₁": 507, "elastic constant C₁₂": 254, "elastic constant C₁₃": 193, "elastic constant C₃₃": 575, "elastic constant C₄₄": 113, "elastic constant C₆₆": 126}, "vCPU_hours": 0.94, "longest_run": "Our DFT code, r²SCAN relaxation in a fixed cell for the elastic constants (2 atoms, 17,100 k-points, 10 steps): 2.0 min on 16 vCPUs (AMD EPYC)"}, {"method": "r²SCAN", "program": "VASP 6.6.1", "structure_from": "r²SCAN", "calculation": "small strains", "values": {"bulk modulus": 318, "isotropic shear modulus": 132, "isotropic Young's modulus": 347, "isotropic Poisson's ratio": 0.318, "elastic constant C₁₁": 508, "elastic constant C₁₂": 253, "elastic constant C₁₃": 192, "elastic constant C₃₃": 572, "elastic constant C₄₄": 113, "elastic constant C₆₆": 127}}, {"method": "r²SCAN+D3", "program": "our DFT code", "structure_from": "r²SCAN+D3", "calculation": "small strains", "values": {"bulk modulus": 328, "isotropic shear modulus": 137, "isotropic Young's modulus": 361, "isotropic Poisson's ratio": 0.316, "elastic constant C₁₁": 522, "elastic constant C₁₂": 262, "elastic constant C₁₃": 197, "elastic constant C₃₃": 592, "elastic constant C₄₄": 120, "elastic constant C₆₆": 130}, "vCPU_hours": 0.8, "longest_run": "Our DFT code, r²SCAN+D3 relaxation in a fixed cell for the elastic constants (2 atoms, 17,100 k-points, 10 steps): 98 s on 16 vCPUs (AMD EPYC)"}, {"method": "r²SCAN+D4", "program": "our DFT code", "structure_from": "r²SCAN+D4", "calculation": "small strains", "values": {"bulk modulus": 324, "isotropic shear modulus": 134, "isotropic Young's modulus": 354, "isotropic Poisson's ratio": 0.318, "elastic constant C₁₁": 516, "elastic constant C₁₂": 259, "elastic constant C₁₃": 196, "elastic constant C₃₃": 585, "elastic constant C₄₄": 117, "elastic constant C₆₆": 128}, "vCPU_hours": 0.66, "longest_run": "Our DFT code, r²SCAN+D4 relaxation in a fixed cell for the elastic constants (2 atoms, 17,100 k-points, 9 steps): 77 s on 16 vCPUs (AMD EPYC)"}, {"method": "r²SCAN+rVV10", "program": "our DFT code", "structure_from": "r²SCAN+rVV10", "calculation": "small strains", "values": {"bulk modulus": 327, "isotropic shear modulus": 136, "isotropic Young's modulus": 358, "isotropic Poisson's ratio": 0.317, "elastic constant C₁₁": 520, "elastic constant C₁₂": 262, "elastic constant C₁₃": 197, "elastic constant C₃₃": 589, "elastic constant C₄₄": 119, "elastic constant C₆₆": 129}, "vCPU_hours": 1.3, "longest_run": "Our DFT code, r²SCAN+rVV10 relaxation in a fixed cell for the elastic constants (2 atoms, 17,100 k-points, 8 steps): 2.9 min on 16 vCPUs (Intel Xeon)"}, {"method": "SCAN", "program": "VASP 6.6.1", "structure_from": "SCAN", "calculation": "small strains", "values": {"bulk modulus": 332, "isotropic shear modulus": 131, "isotropic Young's modulus": 347, "isotropic Poisson's ratio": 0.326, "elastic constant C₁₁": 529, "elastic constant C₁₂": 261, "elastic constant C₁₃": 204, "elastic constant C₃₃": 587, "elastic constant C₄₄": 105, "elastic constant C₆₆": 134}}], "hybrid functionals": [{"method": "B3LYP", "program": "our DFT code", "structure_from": "B3LYP", "calculation": "small strains in a hybrid", "notes": ["Our DFT code strained the relaxed crystal in B3LYP. Its stresses are corrected for a coarse k-mesh by runs of r²SCAN."], "caution": "Some of these results are doubtful; see the notes after them.", "values": {"bulk modulus": 306, "isotropic shear modulus": 119, "isotropic Young's modulus": 317, "isotropic Poisson's ratio": 0.327, "elastic constant C₁₁": 493, "elastic constant C₁₂": 230, "elastic constant C₁₃": 180, "elastic constant C₃₃": 585, "elastic constant C₄₄": 84.4, "elastic constant C₆₆": 131}, "vCPU_hours": 8.9, "longest_run": "Our DFT code, B3LYP relaxation in a fixed cell for the elastic constants (2 atoms, 1,764 k-points, 5 steps): 11 min on 16 vCPUs (Intel Xeon)", "notes_on_the_results": {"notes": ["With 2,560 k-points on the coarse mesh in place of 1,764, the bulk and shear moduli are 307 and 116 GPa, and single strains' stiffnesses move by up to 4%."]}}, {"method": "HSE06", "program": "our DFT code", "structure_from": "HSE06", "calculation": "small strains in HSE06", "notes": ["Our DFT code strained the relaxed crystal in HSE06. Its stresses are corrected for a coarse k-mesh by runs of r²SCAN."], "caution": "Some of these results are doubtful; see the notes after them.", "values": {"bulk modulus": 343, "isotropic shear modulus": 132, "isotropic Young's modulus": 350, "isotropic Poisson's ratio": 0.33, "elastic constant C₁₁": 552, "elastic constant C₁₂": 269, "elastic constant C₁₃": 205, "elastic constant C₃₃": 624, "elastic constant C₄₄": 96.9, "elastic constant C₆₆": 142}, "vCPU_hours": 8.3, "longest_run": "Our DFT code, HSE06 relaxation in a fixed cell for the elastic constants (2 atoms, 1,764 k-points, 8 steps): 8.2 min on 16 vCPUs (AMD EPYC)", "notes_on_the_results": {"notes": ["With 2,560 k-points on the coarse mesh in place of 1,764, the bulk and shear moduli are 343 and 133 GPa, and single strains' stiffnesses move by up to 2%."]}}, {"method": "HSE06+D3", "program": "our DFT code", "structure_from": "HSE06+D3", "calculation": "small strains in HSE06", "notes": ["Our DFT code strained the relaxed crystal in HSE06+D3. Its stresses are corrected for a coarse k-mesh by runs of r²SCAN+rVV10."], "caution": "Some of these results are doubtful; see the notes after them.", "values": {"bulk modulus": 369, "isotropic shear modulus": 144, "isotropic Young's modulus": 383, "isotropic Poisson's ratio": 0.327, "elastic constant C₁₁": 592, "elastic constant C₁₂": 299, "elastic constant C₁₃": 215, "elastic constant C₃₃": 674, "elastic constant C₄₄": 112, "elastic constant C₆₆": 147}, "vCPU_hours": 11, "longest_run": "Our DFT code, HSE06+D3 relaxation in a fixed cell for the elastic constants (2 atoms, 2,025 k-points, 8 steps): 12 min on 16 vCPUs (AMD EPYC)", "notes_on_the_results": {"notes": ["With 2,560 k-points on the coarse mesh in place of 2,025, the bulk and shear moduli are 369 and 145 GPa, and single strains' stiffnesses move by up to 2%."]}}, {"method": "HSEsol", "program": "our DFT code", "structure_from": "HSEsol", "calculation": "small strains in a hybrid", "notes": ["Our DFT code strained the relaxed crystal in HSEsol. Its stresses are corrected for a coarse k-mesh by runs of r²SCAN."], "caution": "Some of these results are doubtful; see the notes after them.", "values": {"bulk modulus": 361, "isotropic shear modulus": 138, "isotropic Young's modulus": 366, "isotropic Poisson's ratio": 0.331, "elastic constant C₁₁": 578, "elastic constant C₁₂": 287, "elastic constant C₁₃": 216, "elastic constant C₃₃": 652, "elastic constant C₄₄": 103, "elastic constant C₆₆": 146}, "vCPU_hours": 12, "longest_run": "Our DFT code, HSEsol relaxation in a fixed cell for the elastic constants (2 atoms, 2,025 k-points, 10 steps): 20 min on 16 vCPUs (Intel Xeon)", "notes_on_the_results": {"notes": ["With 2,560 k-points on the coarse mesh in place of 2,025, the bulk and shear moduli are 361 and 139 GPa, and single strains' stiffnesses move by up to 2%."]}}, {"method": "PBE0", "program": "our DFT code", "structure_from": "PBE0", "calculation": "small strains in a hybrid", "notes": ["Our DFT code strained the relaxed crystal in PBE0. Its stresses are corrected for a coarse k-mesh by runs of r²SCAN."], "caution": "Some of these results are doubtful; see the notes after them.", "values": {"bulk modulus": 345, "isotropic shear modulus": 139, "isotropic Young's modulus": 367, "isotropic Poisson's ratio": 0.323, "elastic constant C₁₁": 577, "elastic constant C₁₂": 255, "elastic constant C₁₃": 197, "elastic constant C₃₃": 659, "elastic constant C₄₄": 93.1, "elastic constant C₆₆": 161}, "vCPU_hours": 6.6, "longest_run": "Our DFT code, PBE0 relaxation in a fixed cell for the elastic constants (2 atoms, 1,764 k-points, 6 steps): 5.4 min on 16 vCPUs (AMD EPYC)", "notes_on_the_results": {"notes": ["With 2,560 k-points on the coarse mesh in place of 1,764, the bulk and shear moduli are 347 and 141 GPa, and single strains' stiffnesses move by up to 3%."]}}, {"method": "r²SCAN0", "program": "our DFT code", "structure_from": "r²SCAN0", "calculation": "small strains in a hybrid", "notes": ["Our DFT code strained the relaxed crystal in r²SCAN0. Its stresses are corrected for a coarse k-mesh by runs of r²SCAN."], "caution": "Some of these results are doubtful; see the notes after them.", "values": {"bulk modulus": 357, "isotropic shear modulus": 135, "isotropic Young's modulus": 359, "isotropic Poisson's ratio": 0.332, "elastic constant C₁₁": 607, "elastic constant C₁₂": 261, "elastic constant C₁₃": 209, "elastic constant C₃₃": 644, "elastic constant C₄₄": 82.1, "elastic constant C₆₆": 173}, "vCPU_hours": 17, "longest_run": "Our DFT code, r²SCAN0 relaxation in a fixed cell for the elastic constants (2 atoms, 2,025 k-points, 8 steps): 27 min on 16 vCPUs (AMD EPYC)", "notes_on_the_results": {"notes": ["With 2,560 k-points on the coarse mesh in place of 2,025, the bulk and shear moduli are 361 and 141 GPa, and single strains' stiffnesses move by up to 9%."]}}, {"method": "r²SCANh", "program": "our DFT code", "structure_from": "r²SCANh", "calculation": "small strains in a hybrid", "notes": ["Our DFT code strained the relaxed crystal in r²SCANh. Its stresses are corrected for a coarse k-mesh by runs of r²SCAN."], "caution": "Some of these results are doubtful; see the notes after them.", "values": {"bulk modulus": 335, "isotropic shear modulus": 132, "isotropic Young's modulus": 350, "isotropic Poisson's ratio": 0.326, "elastic constant C₁₁": 539, "elastic constant C₁₂": 267, "elastic constant C₁₃": 196, "elastic constant C₃₃": 614, "elastic constant C₄₄": 102, "elastic constant C₆₆": 136}, "vCPU_hours": 8.5, "longest_run": "Our DFT code, r²SCANh relaxation in a fixed cell for the elastic constants (2 atoms, 1,764 k-points, 8 steps): 8.6 min on 16 vCPUs (AMD EPYC)", "notes_on_the_results": {"notes": ["With 2,560 k-points on the coarse mesh in place of 1,764, the bulk and shear moduli are 335 and 132 GPa, and single strains' stiffnesses move by up to 2%."]}}], "the RPA": [{"method": "RPA", "program": "VASP 6.6.1; our DFT code", "structure_from": "r²SCAN", "calculation": "the RPA on the bulk modulus", "uncertainty_of_the_calculation": {"bulk modulus": 15}, "values": {"bulk modulus": 310}}]}, "without_a_value": [{"methods": ["AFQMC on the volume, on r²SCAN in our DFT code"], "why": "Our set-up doesn't run it: As it's set up here, AFQMC walks closed shells at one k-point, so it takes only an insulator without moments, and this crystal isn't one."}, {"methods": ["small strains, on LAK in VASP"], "why": "It ran, and gave no value of this that we count. Its report says: Stiffness: a strain of about 2% moves atoms by up to 0.07 Å, which gains up to 11 meV per atom, so the crystal is unstable or nearly so, and there are no reliable elastic constants."}, {"methods": ["quasi-harmonic phonons (functional: r2SCAN), on r²SCAN in our DFT code"], "why": "It ran, and gave no value of this that we count."}, {"methods": ["quasi-harmonic phonons in a learned potential (potential: PET-MAD), on r²SCAN in our DFT code"], "why": "It ran, and gave no value of this that we count. Its report says: The bulk modulus, 190.1 GPa in the static crystal, rises with that, where a crystal's usually falls. So the 226.7 GPa that it comes to when warm isn't counted as a result, and the coefficients, which are divided by it, are less sure."}, {"methods": ["quasi-harmonic phonons in a learned potential (potential: PET-OMAD), on r²SCAN in our DFT code"], "why": "It ran, and gave no value of this that we count. Its report says: The bulk modulus, 274.4 GPa in the static crystal, changes far more steeply with that than a crystal's usually does. So the 211.7 GPa that it comes to when warm isn't counted as a result, and the coefficients, which are divided by it, are less sure."}], "notes_on_the_results": {"notes_on_several_methods": [{"methods": ["B3LYP", "HSE06", "HSE06+D3", "HSEsol", "PBE0", "r²SCAN0", "r²SCANh"], "note": "r²SCAN has next to no gap there, so that correction is rough."}]}}